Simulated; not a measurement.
{"formula": "CuMgP2O7", "space_group": "P2_1/c", "property": "electric field gradients and quadrupole couplings", "method": {"name": "r²SCAN+U (U = 3 eV on Cu)", "program": "dft", "known_error": "In our tests on 74 crystals, none a known magnet or with a U, 83 quadrupole couplings lay typically 10% from the measured ones, but small ones can be far off, and in four salts with nearly degenerate d orbitals Fe's Mössbauer splittings were mostly 1.6 to 3 times too large."}, "notes": ["The gradients are for atoms at rest. Vzz is the tensor's principal value of largest size. A coupling is the size of eQVzz/h, for the isotope's tabulated quadrupole moment Q (Stone, IAEA, INDC(NDS)-0833, 2021). A site's number counts its element's sites in the structure's order.", "The gradients are those of the magnetic state, whose order, uneven filling of the orbitals or slight distortion can give a site a gradient or an asymmetry that the structure's symmetry forbids. Where it makes a site's atoms differ, the largest is given. An NQR line leaves out the hyperfine field of that order, which would split it.", "The remaining notes are on the crystal's structure and ground state.", "In our tests on ten oxides and oxychlorides of divalent Cu, the gap in r²SCAN with a U missed measured ones by 0.4 eV on average, and was from 1.0 too narrow to 0.4 too wide.", "r²SCAN+U can choose the wrong magnetic order, or give one to a crystal that really has none."], "caution": "The crystal's structure or ground state is in some doubt; see the notes after the results.", "structure": {"cell": {"a": 6.89, "b": 8.227, "c": 9.044, "beta": 112.56}, "sites": [["Cu", "4e", 0.2129, 0.0586, 0.3398], ["Mg", "4e", 0.2633, 0.0686, 0.8912], ["P", "4e", 0.0432, 0.7248, 0.9722], ["P", "4e", 0.4467, 0.7297, 0.2617], ["O", "4e", -0.0044, 0.5887, 0.8474], ["O", "4e", 0.0735, 0.6122, 0.4086], ["O", "4e", 0.1213, 0.2341, 0.4523], ["O", "4e", 0.2549, 0.6634, 0.1083], ["O", "4e", 0.3723, 0.2402, 0.2973], ["O", "4e", 0.3945, 0.6083, 0.813], ["O", "4e", 0.4843, 0.5966, 0.3855]], "relaxed_in": "r²SCAN+U (U = 3 eV on Cu)", "starting_structure": "a calculated one from the Alexandria database"}, "values": {"sites": {"Cu": {"Vzz_1e21_V_per_m2": -18.4, "asymmetry": 0.41, "Vzz_axis": "at 77° to its shortest bond (to O)", "isotope": "63Cu", "quadrupole_coupling_size_MHz": 97.9, "highest_NQR_line_MHz": 50.3}, "Mg": {"Vzz_1e21_V_per_m2": 1.27, "asymmetry": 0.44, "isotope": "25Mg", "quadrupole_coupling_size_MHz": 6.12, "highest_NQR_line_MHz": 1.77}, "P1": {"Vzz_1e21_V_per_m2": 5.3, "asymmetry": 0.21}, "P2": {"Vzz_1e21_V_per_m2": 5.95, "asymmetry": 0.23}, "O1": {"Vzz_1e21_V_per_m2": 9.64, "asymmetry": 0.75, "isotope": "17O", "quadrupole_coupling_size_MHz": 5.97, "highest_NQR_line_MHz": 1.65}, "O2": {"Vzz_1e21_V_per_m2": 8.88, "asymmetry": 0.47, "isotope": "17O", "quadrupole_coupling_size_MHz": 5.5, "highest_NQR_line_MHz": 1.59}, "O3": {"Vzz_1e21_V_per_m2": 9.6, "asymmetry": 0.5, "isotope": "17O", "quadrupole_coupling_size_MHz": 5.94, "highest_NQR_line_MHz": 1.71}, "O4": {"Vzz_1e21_V_per_m2": 13.9, "asymmetry": 0.33, "isotope": "17O", "quadrupole_coupling_size_MHz": 8.59, "highest_NQR_line_MHz": 2.52}, "O5": {"Vzz_1e21_V_per_m2": 9.78, "asymmetry": 0.6, "isotope": "17O", "quadrupole_coupling_size_MHz": 6.05, "highest_NQR_line_MHz": 1.71}, "O6": {"Vzz_1e21_V_per_m2": 11.1, "asymmetry": 0.29, "isotope": "17O", "quadrupole_coupling_size_MHz": 6.88, "highest_NQR_line_MHz": 2.03}, "O7": {"Vzz_1e21_V_per_m2": 8.97, "asymmetry": 0.5, "isotope": "17O", "quadrupole_coupling_size_MHz": 5.55, "highest_NQR_line_MHz": 1.59}}}, "ground_state": {"method": "r²SCAN+U", "program": "dft", "energy_above_hull_meV_per_atom": 0, "magnetic_order": "antiferromagnetic"}, "notes_on_the_results": {"notes": ["By Löwdin's projections, Cu's d orbitals hold 9.21 electrons, and dxy + dx²−y² − (dxz + dyz)/2 − dz² is −0.71, with z along the axis of Vzz. These counts move charge from anions to cations, so they compare only between sites with like neighbours, and to about 0.03 electron. A positive imbalance makes Vzz more positive, but uneven p orbitals, which aren't counted, often outweigh it.", "The remaining notes are on the crystal's structure and ground state.", "The electrons with a U may settle in several states, and this is the lowest that a search found in this cell."]}, "run_times": {"this_property": ["r²SCAN+U single point with electric field gradients (44 atoms, 90 k-points, spin-polarised): 2.3 min on 16 vCPUs (AMD EPYC).", "r²SCAN+U single point (44 atoms, 90 k-points, spin-polarised): 3.3 min on 16 vCPUs (AMD EPYC).", "Together these used 90 vCPU-minutes."]}}